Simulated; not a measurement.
{"formula": "YTi2Nb", "space_group": "P4/mmm", "property": "optical response and colour of a metal", "method": {"name": "r²SCAN", "program": "dft", "known_error": "In our tests on 21 metals, its reflectance near 633 nm missed the measured one by 4 percentage points in the median, but by 19 to 28 in copper, TiN and AuAl₂, and in an earlier test by 38 in VN."}, "notes": ["The spectrum is that of independent particles, without local fields or spin–orbit coupling. The free electrons' damping isn't calculated, but taken as 0.1 eV. The transitions between bands are smeared by 0.1 eV, and their lifetimes, which would smooth peaks and dips, are left out.", "A reflectance is a flat surface's at normal incidence, and the colour is that of its mirror reflection in daylight. They and ε are means over polarisations. The film is free-standing and has that mean ε, and the sunlight is AM1.5G. The sphere is far smaller than the wavelength, and a value for a range is a mean over photon energy.", "These are the figures of the magnetic order that is given, and can change much with that order. The plasma energy and colour can be far off if the moments are false.", "The lowest plasmon is taken as the first energy at which ε₁ rises through zero with an ε₂ under 2, or under 5 if that zero is sharp. The strongest peak of energy loss can lie far higher. Over 8 eV ε₁ often grazes zero, so the plasmon can be many eV wide, and another zero could have counted. Its energy hasn't been tested against measurement.", "The remaining notes are on the crystal's structure and ground state.", "r²SCAN can give a metal moments that are too large, or that the real one lacks, and can choose the wrong order."], "structure": {"cell": {"a": 3.449, "c": 7.107}, "sites": [["Y", "1a", 0, 0, 0], ["Ti", "2h", 0.5, 0.5, 0.3027], ["Nb", "1b", 0, 0, 0.5]], "relaxed_in": "r²SCAN", "starting_structure": "a calculated one from the Alexandria database"}, "values": {"unscreened_plasma_energy_of_free_electrons_eV": 3.15, "least_unscreened_plasma_energy_over_polarisations_eV": 3.05, "polarisation_of_plasmon_and_onset": "none, as they are those of the mean ε", "lowest_plasmon_eV": 15.85, "interband_onset_eV": null, "reflectance_percent": {"450 nm": 53, "550 nm": 52, "633 nm": 53, "650 nm": 53}, "permittivity_at_633_nm": {"ε1": 1.4, "ε2": 20}, "interband_ε2": {"0.5 eV": 68, "0.75 eV": 58, "1 eV": 48, "1.25 eV": 26, "1.5 eV": 23, "2 eV": 20, "3 eV": 16, "5 eV": 7.6}, "colour_CIELAB": {"L*": 77, "a*": 1, "b*": 0, "C*": 1}, "sunlight_absorbed_by_an_opaque_piece_percent": 42, "daylight_through_a_10_nm_film_percent": 23, "width_of_hyperbolic_range_eV": 0.0, "absorption_of_a_small_sphere_in_water_um2_per_um3": {"400 to 700 nm": 13, "700 to 1350 nm": 5.3}, "mean_interband_ε2_from_800_to_2500_nm": 43}, "ground_state": {"method": "r²SCAN", "program": "dft", "energy_above_hull_meV_per_atom": 118, "magnetic_order": "antiferromagnetic"}, "notes_on_the_results": {"notes": ["The free electrons' plasma energy is 3.15 eV (3.0 across c and 3.4 along c). The mean ε₁ first rises through zero at 0.44 eV, but with an ε₂ of 81 that is too damped to count as a plasmon. The lowest zero that is sharp, or has little loss, is the plasmon at 15.85 eV.", "The mean ε₂ of the transitions between bands is already over 1 at 0.3 eV, the lowest energy that is looked at, so no onset is given. A clear window, in which it stays under 1 just above the plasmon, is looked for only where the plasmon lies under 5 eV.", "The absorption of a small sphere of it in water has no strong, clear peak between 0.5 and 5 eV, but rises to 65 μm² per μm³ by 5 eV. The sphere's plasmon needs ε₁ near −3.5 and a small ε₂.", "From 2.46 eV to 3.22 eV, ε₁ is negative for one polarisation and positive for another, and that is the widest of several such stretches. But to count as hyperbolic it has to be larger in size than ε₂ in both, and no such range is 0.05 eV wide. Within that stretch it comes nearest at 2.65 eV, where ε is 1.3 + 18i across c and −1.5 + 21i along c."]}, "run_times": {"this_property": ["r²SCAN single point with independent-particle optics (8 atoms, 490 k-points, 245-point k-mesh for the optics, 139 bands, k·p interpolation between the k-points, spin-polarised): 2.3 min on 4 vCPUs (Intel Xeon)."]}}